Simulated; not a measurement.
{"title": "Later ligand exchange, on β-Si₃N₄(0001) with 6.0 NH₂ and 6.0 NH per nm²: first ZrCp(NMe₂)₃ binds at N–H and loses NMe₂ as HNMe₂; and in this step the grafted group loses NMe₂ as HNMe₂ to another N–H", "sort": "later ligand exchange", "process": "Steps of this sort occur in a precursor's half-cycle of atomic layer deposition. These molecules and this surface are one of many combinations that were calculated for comparison, and need not be a working process.", "equation": "N–H* + N–Zr(C₅H₅)(NMe₂)₂* → (N)₂Zr(C₅H₅)(NMe₂)* + HNMe₂", "notation": "A star marks what is bound to the surface. The atoms before a grafted atom count the surface's hydrogens that its ligands have taken, and it may be bonded to more. Cp is cyclopentadienyl and NMe₂ is dimethylamido.", "surface": "β-Si₃N₄(0001) with 6.0 NH₂ and 6.0 NH per nm², carrying the product of N–H* + ZrCp(NMe₂)₃ → N–Zr(C₅H₅)(NMe₂)₂* + HNMe₂. Its Zr atom is bonded to one NH of the face's own", "molecules": ["ZrCp(NMe₂)₃, (cyclopentadienyl)tris(dimethylamido)zirconium", "HNMe₂, dimethylamine"], "series": [{"series": "on several surfaces: first ZrCp(NMe₂)₃ binds at X–H and loses NMe₂ as HNMe₂; and in this step the grafted group loses NMe₂ as HNMe₂ to another X–H", "what_changes": "the surface", "here": "β-Si₃N₄(0001) with 6.0 NH₂ and 6.0 NH per nm²"}, {"series": "on β-Si₃N₄(0001) with 6.0 NH₂ and 6.0 NH per nm²: first a precursor of Zr binds at N–H and loses NMe₂ as HNMe₂; and in this step the grafted group loses NMe₂ as HNMe₂ to another N–H", "what_changes": "the rest of the precursor", "here": "ZrCp(NMe₂)₃"}, {"series": "on β-Si₃N₄(0001) with 6.0 NH₂ and 6.0 NH per nm²: ZrCp(NMe₂)₃ loses one NMe₂ after another, the first as it arrives from the gas", "what_changes": "the number of ligands already lost", "here": 1}], "method": {"slab": "The slab was cut from the bulk crystal, with five atomic planes. Its lowest layers are held at the bulk's places, and their cut bonds are capped with H. Its top was annealed with the learned potential PET-MAD-S 1.6, and r²SCAN+rVV10 then chose among several forms. The cell has r²SCAN+rVV10's own lattice constants. The crystal's own narrow channels run straight through the slab, to its held back. For this record DFT relaxed all but the 60 held atoms of the slab's 187 (ZrSi₄₅C₉H₆₁N₇₁), in a periodic cell of 13.16 by 13.16 Å at 120° (1.50 nm²) that is 27.5 Å high. Any DFT that went into making the slab beforehand, as for its lattice constants, was done in our DFT code, another plane-wave PAW code.", "dft": "Plane-wave PAW DFT in VASP 6.6.1, with a cutoff of 500 eV, the Γ point alone, Gaussian smearing of 0.01 eV and a dipole correction. Each gas is one molecule in a box, at the same cutoff. The PAW datasets are VASP's C_GW_new, H_GW, N_GW_new, Si and Zr_sv_GW, whose projectors are applied in real space on slabs. Structures were converged on r²SCAN+rVV10's own forces, to 0.03 eV/Å unless a doubt says otherwise, by our optimiser, in which a learned potential only chooses the next point. Each energy is then a single point from a fresh start, with its total moment held at a whole number. Where a closed shell on a slab had orbitals that polarise easily, or a narrow gap, a start with opposed moments was tried too, and a triplet if that won, if the gap was narrow or, in r²SCAN+rVV10, if one atom had filled and empty levels close together. A molecule with a small gap was tried at other total moments. Other methods began from r²SCAN+rVV10's moments, and on a slab kept an open shell's total. The lowest state is given, and that search can miss a lower one. The values in HSE06-D3(BJ), rev-vdW-DF2 and RPBE are such single points on r²SCAN+rVV10's structures, and not those methods' own minima or saddles. RPBE has no dispersion term, so can put a state that dispersion binds, as it does a large adsorbed molecule, far too high. Short launches in RPBE start each run, seed its spins, and print the charges of r²SCAN+rVV10's orbitals, which they then hold still. Their energies and forces, of which VASP can warn, aren't used.", "search": "Paths were searched with the potential PET-MAD (PET-MAD-S 1.6, learned from r²SCAN without spin), with D3(BJ) added. From 14 choices of reacting atoms it relaxed 224 poses with the bonds half made, tried to climb from 32 of them to saddles, and drove the bonds from 20 other starts, and found 36 paths, repeats included. The choices were of these sorts: at an NH bonded to two Si, with that group's own hydrogen; at an NH₂ bonded to one Si, with that group's own hydrogen; at an NH bonded to two Si, with the proton of a neighbour, an NH₂ bonded to one Si; at an NH₂ bonded to one Si, with the proton of a neighbour, an NH bonded to two Si. A second learned potential made 192 further searches for saddles. 3 of the lowest paths were then tried in DFT. The record gives one that runs downhill from the gas if there is one, and otherwise the lowest, preferring those without side reactions. Each saddle has a negative curvature in DFT, and was followed down on both sides. A lower path, or another reaction altogether, may exist.", "clusters": "A value “on a cluster” is the slab's in HSE06-D3(BJ), plus the named method's less HSE06-D3(BJ)'s on C8H27N7Si3Zr, which is cut from each structure around the reacting atoms, with H on its 9 cut bonds. A gas is its own cluster. Those runs are PySCF's, all-electron and scalar-relativistic (X2C), with density fitting and no counterpoise correction. The functionals are in x2c-TZVPPall with added diffuse functions, and the VV10 and rVV10 terms are evaluated on densities that were converged without them. Whatever the cluster leaves out, such as most of a molecule's binding by dispersion, stays the hybrid's. As a test of the cut, the change from r²SCAN+rVV10 to HSE06-D3(BJ) in the barrier differs by 0.01 eV between cluster and slab, or 1% of that value. In six other cases, ωB97M-V's values on a cluster lay a mean 0.07 eV (6%) from its values on the whole slab in our DFT code, mostly binding more, and 0.19 eV (25%) for one adsorption.", "zero_point_terms": "They are harmonic, from the vibrations of 14 atoms at and around the reacting bonds, with all the others held. Each is for r²SCAN+rVV10's own states, and needn't suit a method whose value is between others. DFT's are from central differences of 0.03 Å, which soften the turning of an X–H, so that a free H₂'s or HF's reads up to about 200i cm⁻¹. "}, "known_errors": ["This sort of step missed our check against measurements. Against 4 measured apparent activation energies, of silanes with silica's OH and of water with Al–CH₃, with zero-point terms added, r²SCAN+rVV10 was off by 0.27 eV on average (31% of their mean size), and too low in 2. On the same structures the error was 0.26 eV (30%) in HSE06-D3(BJ), 0.28 eV (33%) in rev-vdW-DF2, 0.48 eV (56%) in RPBE. Of 5 differences over 0.3 eV between those cases, r²SCAN+rVV10 had the right sign in 3, and was off by 0.45 eV (55%) on average. One reference was measured in supercritical CO₂, and one is our slope through two measured rates. No barrier of a metal precursor, or on a nitride, was checked. As a rough test of energies, one molecule's ligand exchanges in r²SCAN+rVV10 released this share of a whole cycle's measured heat, which includes the film's condensation: 72% for Al₂O₃. These checks, and any counts of repeated searches, are from calculations in our DFT code, another code. On our DFT code's structures for 81 cases, VASP's barriers and energies differed from that code's by a mean 0.016 eV in r²SCAN+rVV10 (1.4% of their mean size), by 0.009 eV or less in HSE06-D3(BJ) and RPBE (under 1%), and by 0.031 eV in rev-vdW-DF2 (3%). In the 38 quickest of 64 cases that were repeated whole, r²SCAN+rVV10's values differed by a median 0.013 eV (1%). But three of those searches ended with another path or site, and had values up to fourfold, or 1.5 eV, apart.", "In 97 random steps of this kind, searched with one potential, a second search with twice the tries found a path more than 0.1 eV lower, or one with no barrier, in 16, where barriers averaged 0.9 eV. Three slower ones hadn't ended, and neither search can find a mechanism that wasn't among its routes.", "In our DFT code, a finer k-mesh moved barriers and reaction energies by under 0.01 eV on average (under 1%), and by 0.17 eV at most.", "Energies are electronic ones, extrapolated to no smearing, with no zero-point, thermal or entropy terms and no spin–orbit coupling. They hold for this slab and coverage, and the slab's size wasn't varied for this case."], "doubts": ["Some of these results are doubtful; see the notes after them."], "reacting_bonds": {"site_and_mechanism": "at an NH₂ bonded to one Si, with that group's own hydrogen", "bonds_to_form": ["H136–N180", "Zr159–N133"], "bonds_to_break": ["N133–H136"], "bonds_free_to_break_or_stay": ["Zr159–N180"]}, "outcome": "Two saddles were found on the path.", "values": [{"quantity": "barrier", "definition": "The energy of saddle 2 less that of the surface before the step. It's the path's largest rise from a minimum to a later saddle. The path itself starts 0.04 eV above the latter, and no barrier between those two was calculated.", "eV": {"r²SCAN+rVV10": 0.77, "HSE06-D3(BJ)": 0.83, "rev-vdW-DF2": 0.75, "RPBE": 1.14, "ωB97M-V on a cluster": 0.87}, "agreement": "The slab's 3 methods with dispersion span 0.08 eV, or 10% of r²SCAN+rVV10's value.", "zero_point_term_to_add_eV": {"r²SCAN+rVV10": -0.11}}, {"quantity": "reverse barrier", "definition": "The energy of saddle 2 less that of the path's end. It's the largest such rise on the way back from the path's end.", "eV": {"r²SCAN+rVV10": 0.82, "HSE06-D3(BJ)": 0.95, "rev-vdW-DF2": 0.85, "RPBE": 1.22, "ωB97M-V on a cluster": 1.0}, "agreement": "The slab's 3 methods with dispersion span 0.13 eV, or 16% of r²SCAN+rVV10's value.", "zero_point_term_to_add_eV": {"r²SCAN+rVV10": -0.09}}, {"quantity": "reaction energy", "definition": "The energy of the products apart less that of the surface before the step. It's negative where the step releases energy. The surface after was relaxed from this path's end, and may not be in its lowest form.", "eV": {"r²SCAN+rVV10": 0.4, "HSE06-D3(BJ)": 0.35, "rev-vdW-DF2": 0.31, "RPBE": -0.29, "ωB97M-V on a cluster": 0.33}, "agreement": "The slab's 3 methods with dispersion agree on the sign, and span 0.09 eV, or 23% of r²SCAN+rVV10's value. RPBE, without dispersion, has the opposite sign to r²SCAN+rVV10.", "zero_point_term_to_add_eV": {"r²SCAN+rVV10": -0.03}}, {"quantity": "reaction energy before anything leaves", "definition": "The energy of the path's end less that of the surface before the step.", "eV": {"r²SCAN+rVV10": -0.05, "HSE06-D3(BJ)": -0.12, "rev-vdW-DF2": -0.11, "RPBE": -0.08, "ωB97M-V on a cluster": -0.12}, "agreement": "The slab's 3 methods with dispersion agree on the sign, and span 0.07 eV. RPBE, without dispersion, has the same sign as r²SCAN+rVV10.", "zero_point_term_to_add_eV": {"r²SCAN+rVV10": -0.02}}, {"quantity": "desorption energy of what leaves", "definition": "The energy of the products apart less that of the path's end. It includes the surface's relaxation afterwards, and no barrier to it was searched for.", "eV": {"r²SCAN+rVV10": 0.46, "HSE06-D3(BJ)": 0.47, "rev-vdW-DF2": 0.42, "RPBE": -0.21, "ωB97M-V on a cluster": 0.46}, "agreement": "The slab's 3 methods with dispersion agree on the sign, and span 0.05 eV, or 11% of r²SCAN+rVV10's value. RPBE, without dispersion, has the opposite sign to r²SCAN+rVV10.", "zero_point_term_to_add_eV": {"r²SCAN+rVV10": -0.01}}], "rate_constants": {"about": "log₁₀ of rates in s⁻¹ over one saddle at one site, by harmonic transition-state theory. Each takes its method's energies, and r²SCAN+rVV10's quantum vibrations of the atoms that the zero-point terms cover, with those under 50 cm⁻¹ raised to that. The spread is that of the methods with dispersion. It isn't the whole error, since tunnelling, other paths, anharmonic motion and the other atoms' entropy are left out. None is given where a barrier is too low for the theory, or from a molecule that the method binds by under 3kT. They haven't been checked against measurements, and aren't rates of growth or etching.", "tables": [{"of": "From the surface before the step over saddle 2.", "rates": [{"celsius": 100, "log10_per_second": {"r²SCAN+rVV10": 3.5, "HSE06-D3(BJ)": 2.6, "rev-vdW-DF2": 3.7, "RPBE": -1.6, "ωB97M-V on a cluster": 2.0}, "spread_in_decades": 1.7}, {"celsius": 200, "log10_per_second": {"r²SCAN+rVV10": 5.4, "HSE06-D3(BJ)": 4.7, "rev-vdW-DF2": 5.6, "RPBE": 1.4, "ωB97M-V on a cluster": 4.2}, "spread_in_decades": 1.4}, {"celsius": 300, "log10_per_second": {"r²SCAN+rVV10": 6.6, "HSE06-D3(BJ)": 6.0, "rev-vdW-DF2": 6.8, "RPBE": 3.3, "ωB97M-V on a cluster": 5.7}, "spread_in_decades": 1.1}, {"celsius": 400, "log10_per_second": {"r²SCAN+rVV10": 7.5, "HSE06-D3(BJ)": 7.0, "rev-vdW-DF2": 7.6, "RPBE": 4.7, "ωB97M-V on a cluster": 6.7}, "spread_in_decades": 0.9}]}, {"of": "Backwards from the path's end over saddle 2. The molecule can desorb instead, so this doesn't rank gases by how readily they react.", "rates": [{"celsius": 100, "log10_per_second": {"r²SCAN+rVV10": 1.0, "HSE06-D3(BJ)": -0.8, "rev-vdW-DF2": 0.5, "RPBE": null, "ωB97M-V on a cluster": -1.4}, "spread_in_decades": 2.4}, {"celsius": 200, "log10_per_second": {"r²SCAN+rVV10": 3.0, "HSE06-D3(BJ)": 1.6, "rev-vdW-DF2": 2.6, "RPBE": null, "ωB97M-V on a cluster": 1.1}, "spread_in_decades": 1.9}, {"celsius": 300, "log10_per_second": {"r²SCAN+rVV10": 4.3, "HSE06-D3(BJ)": 3.1, "rev-vdW-DF2": 4.0, "RPBE": null, "ωB97M-V on a cluster": 2.7}, "spread_in_decades": 1.6}, {"celsius": 400, "log10_per_second": {"r²SCAN+rVV10": 5.2, "HSE06-D3(BJ)": 4.2, "rev-vdW-DF2": 5.0, "RPBE": null, "ωB97M-V on a cluster": 3.9}, "spread_in_decades": 1.3}]}]}, "notes": ["A separate search over sites and conformers found no product of this equation alone that lies more than 0.05 eV below this path's.", "HSE06-D3(BJ)'s exact exchange is on VASP's coarser grid (PRECFOCK = Fast). "], "states": {"about": "All of these are r²SCAN+rVV10's, unless a key names another method. An atom's number is its place in the cell, and a bonded neighbour is any atom within about 1.3 times the sum of the covalent radii, which at a saddle can be a mere contact. Energies count from the surface before the step, with any arriving gas far away. An imaginary wavenumber is from DFT's curvature along a direction that the optimiser's model gave, so its size is roughly a lower limit. Stiff vibrations are the harmonic ones above 1300 cm⁻¹, of the atoms around the reacting bonds alone. A slab's gap and edges are those of the whole thin slab at its k-points, surface states and underside included, so they aren't the material's own. Where a molecule has no bound empty level, its LUMO is a state of its box. The dipole is the whole cell's, and is positive where its positive end is on top. Bader's charges are from VASP's smooth valence density, in basins that critic2 found, and in tests lay up to 0.23 e from those of our DFT code (about 6% of Si's, and 10% of H's). Bader's charges are left out where their basins were doubtful, and on a slab with covalent bonds between like atoms, where their signs can mislead. Hirshfeld's are on another scale, and are usually several times smaller. ", "in_order": [{"state": "the surface before the step", "is": "a minimum", "energy_eV": 0.0, "lengths_Å": {"H136–N180": 2.36, "Zr159–N133": 4.61, "N133–H136": 1.02, "Zr159–N180": 2.1}, "bonded_neighbours_Å": {"N133": "H139 1.01, H136 1.02, Si85 1.73", "H136": "N133 1.02", "Zr159": "N171 2.04, N180 2.10, N151 2.11, C163 2.51, C164 2.54, C162 2.54, C161 2.57, C160 2.57, C170 2.77", "N180": "C181 1.45, C179 1.45, Zr159 2.10"}, "hirshfeld_charges_e": {"N133": -0.29, "H136": 0.08, "N180": -0.26}, "gap_eV": {"r²SCAN+rVV10": 3.57, "HSE06-D3(BJ)": 4.11}, "band_edges_from_the_vacuum_eV": {"r²SCAN+rVV10": {"highest_filled": -4.34, "lowest_empty": -0.77}, "HSE06-D3(BJ)": {"highest_filled": -4.94, "lowest_empty": -0.82}}, "dipole_e_Å": 0.67}, {"state": "the path's start", "is": "a minimum", "energy_eV": 0.04, "lengths_Å": {"H136–N180": 2.3, "Zr159–N133": 4.34, "N133–H136": 1.02, "Zr159–N180": 2.09}}, {"state": "saddle 1", "is": "a saddle", "energy_eV": 0.46, "lengths_Å": {"H136–N180": 2.23, "Zr159–N133": 3.01, "N133–H136": 1.01, "Zr159–N180": 2.15}, "angles_deg": {"N133–H136–N180": 123, "Zr159–N180–H136": 86, "H136–N133–Zr159": 79, "N180–Zr159–N133": 66}, "bonded_neighbours_Å": {"N133": "H136 1.01, H139 1.02, Si85 1.73", "H136": "N133 1.01", "Zr159": "N171 2.08, N180 2.15, N151 2.16, C161 2.53, C160 2.55, C162 2.55, C164 2.58, C163 2.59", "N180": "C179 1.45, C181 1.45, Zr159 2.15"}, "hirshfeld_charges_e": {"N133": -0.28, "H136": 0.08, "N180": -0.26}, "gap_eV": {"r²SCAN+rVV10": 3.07, "HSE06-D3(BJ)": 3.99}, "dipole_e_Å": 0.44}, {"state": "intermediate 1", "is": "a minimum", "energy_eV": 0.45, "lengths_Å": {"H136–N180": 2.21, "Zr159–N133": 2.76, "N133–H136": 1.01, "Zr159–N180": 2.16}}, {"state": "saddle 2", "is": "a saddle", "energy_eV": 0.77, "lengths_Å": {"H136–N180": 1.34, "Zr159–N133": 2.52, "N133–H136": 1.23, "Zr159–N180": 2.43}, "angles_deg": {"N133–H136–N180": 152, "Zr159–N180–H136": 72, "H136–N133–Zr159": 69, "N180–Zr159–N133": 60}, "imaginary_wavenumber_per_cm": 964, "bonded_neighbours_Å": {"N133": "H139 1.02, H136 1.23, Si85 1.71, Zr159 2.52", "H136": "N133 1.23, N180 1.34", "Zr159": "N171 2.11, N151 2.14, N180 2.43, N133 2.52, C161 2.53, C162 2.54, C160 2.55, C164 2.55, C163 2.56", "N180": "H136 1.34, C179 1.45, C181 1.46, Zr159 2.43"}, "hirshfeld_charges_e": {"N133": -0.34, "H136": 0.04, "N180": -0.21}, "gap_eV": {"r²SCAN+rVV10": 2.96, "HSE06-D3(BJ)": 3.94}, "dipole_e_Å": 0.47}, {"state": "the path's end", "is": "a minimum", "energy_eV": -0.05, "lengths_Å": {"H136–N180": 1.02, "Zr159–N133": 2.18, "N133–H136": 2.39, "Zr159–N180": 4.24}, "bonded_neighbours_Å": {"N133": "H139 1.02, Si85 1.72, Zr159 2.18", "H136": "N180 1.02", "Zr159": "N171 2.09, N151 2.12, N133 2.18, N94 2.61, C164 2.55, C161 2.55, C163 2.56, C162 2.56, C160 2.57", "N180": "H136 1.02, C181 1.45, C179 1.45"}, "hirshfeld_charges_e": {"N133": -0.41, "H136": 0.09, "N180": -0.14}, "gap_eV": {"r²SCAN+rVV10": 3.71, "HSE06-D3(BJ)": 4.32}, "dipole_e_Å": 0.4, "other_bonds_since_the_reactants": "N94–Zr159 formed"}, {"state": "the surface after the step", "is": "a minimum", "lengths_Å": {"Zr159–N133": 2.15}, "stiff_vibrations_per_cm": [3522], "bonded_neighbours_Å": {"N133": "H139 1.01, Si85 1.72, Zr159 2.15", "Zr159": "N171 2.09, N151 2.13, N133 2.15, N94 2.59, C164 2.55, C163 2.55, C162 2.56, C161 2.56, C160 2.58, Si85 2.94"}, "hirshfeld_charges_e": {"N133": -0.41}, "gap_eV": {"r²SCAN+rVV10": 3.68, "HSE06-D3(BJ)": 4.25}, "band_edges_from_the_vacuum_eV": {"r²SCAN+rVV10": {"highest_filled": -4.54, "lowest_empty": -0.86}, "HSE06-D3(BJ)": {"highest_filled": -5.11, "lowest_empty": -0.86}}, "dipole_e_Å": 0.51, "other_bonds_since_the_reactants": "N94–Zr159 formed"}, {"state": "the leaving gas", "is": "a molecule of C₂H₇N", "lengths_Å": {"H136–N180": 1.01}, "bonded_neighbours_Å": {"H136": "N180 1.01", "N180": "H136 1.01, C181 1.45, C179 1.45"}, "bader_charges_e": {"H136": 0.39, "N180": -1.14}, "hirshfeld_charges_e": {"H136": 0.1, "N180": -0.17}, "homo_lumo_gap_eV": {"r²SCAN+rVV10": 5.13, "HSE06-D3(BJ)": 5.61}}]}, "structures": {"about": "Positions in Å of the reacting groups and the atoms that hold them, with the vacuum along +z. The slab is periodic in its plane, so two bonded atoms may be printed a cell apart. The minima and saddles are r²SCAN+rVV10's.", "the path's start": "Si85 1.55 2.21 13.02; N133 2.10 1.40 14.43; H136 1.95 1.96 15.27; H139 1.78 0.44 14.57; Zr159 0.23 4.70 16.53; C179 2.94 3.73 17.26; N180 1.58 3.23 17.15; C181 1.49 1.93 17.77; H182 3.65 3.13 16.66; H183 3.30 3.71 18.30; H184 3.00 4.78 16.93; H185 2.23 1.23 17.34; H186 1.70 1.99 18.85; H187 0.51 1.49 17.64", "saddle 1": "Si85 1.51 2.23 13.00; N133 1.70 1.51 14.55; H136 2.57 1.64 15.05; H139 1.41 0.54 14.61; Zr159 1.03 3.87 16.31; C179 4.09 3.09 17.19; N180 2.70 2.71 17.01; C181 2.57 1.33 17.44; H182 4.77 2.52 16.52; H183 4.43 2.89 18.22; H184 4.24 4.15 17.00; H185 3.26 0.65 16.90; H186 2.80 1.21 18.51; H187 1.56 0.94 17.26", "saddle 2": "Si85 1.50 2.21 13.02; N133 1.70 1.57 14.60; H136 2.60 1.75 15.42; H139 1.28 0.66 14.74; Zr159 1.23 3.62 15.99; C179 4.46 2.40 16.75; N180 3.04 2.13 16.63; C181 2.76 0.91 17.38; H182 5.05 1.53 16.40; H183 4.78 2.58 17.79; H184 4.75 3.27 16.15; H185 3.43 0.09 17.08; H186 2.89 1.05 18.46; H187 1.73 0.57 17.20", "the path's end": "Si85 1.54 2.20 13.03; N133 1.88 1.68 14.63; H136 3.41 0.42 15.97; H139 1.54 0.76 14.88; Zr159 1.31 3.50 15.69; C179 4.81 -0.36 17.24; N180 3.46 0.06 16.93; C181 2.48 -0.98 17.12; H182 5.14 -1.25 16.67; H183 4.88 -0.60 18.31; H184 5.51 0.45 17.02; H185 2.69 -1.91 16.56; H186 2.42 -1.24 18.19; H187 1.49 -0.63 16.81"}, "notes_on_the_results": {"doubts": ["The step draws N151 and N133, which are to hold Zr159, from 4.3 to 3.7 Å apart. Its energies include any strain of that, and may be far lower at a closer pair."]}, "run_times": ["search for the lowest product with the learned potential PET-MAD and D3(BJ), 2 runs (187 to 197 atoms): 947 to 1,008 s each on 16 vCPUs (AMD EPYC, Intel Xeon).", "first guesses at the step's saddles with the learned potential PET-MAD and D3(BJ), 2 runs (187 to 197 atoms): 811 to 1,396 s each on 16 vCPUs (AMD EPYC, Intel Xeon).", "relaxations with a learned potential, and not DFT, 2 runs (177 to 187 atoms): 35 to 66 s each on one shared H100.", "checks of the proposed structures with the learned potential PET-MAD and D3(BJ), 3 runs (187 to 197 atoms): 100 to 287 s each on 8 vCPUs (AMD EPYC, Intel Xeon).", "search for the step's paths with the learned potential PET-MAD and D3(BJ) (187 atoms): 14,180 s on 16 vCPUs (AMD EPYC).", "searches for saddles and their ends with a learned potential, and not DFT, 3 runs (187 atoms): 48 to 500 s each on one shared H100.", "single points of a molecule or a capped cluster in HSE06-D3(BJ), ωB97M-V, r²SCAN+rVV10, in a triple-zeta basis, in PySCF, 4 runs (46 atoms): 500 to 611 s each on 32 vCPUs (AMD EPYC, Intel Xeon).", "single points of a molecule or a capped cluster in HSE06-D3(BJ), ωB97M-V, r²SCAN+rVV10, in a triple-zeta basis, in PySCF (36 atoms): 481 s on 16 vCPUs (AMD EPYC).", "single points of a molecule or a capped cluster in HSE06-D3(BJ), ωB97M-V, r²SCAN+rVV10, in a triple-zeta basis, in PySCF (10 atoms): 36 s on 8 vCPUs (AMD EPYC)."]}